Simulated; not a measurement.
{"formula": "Sr2Mg4Au3Zn", "space_group": "P-4m2", "property": "plasma frequency and Fermi velocity", "method": {"name": "r²SCAN", "program": "The DFT code and BoltzTraP2 26.3.1", "known_error": "In our tests on 28 metals, its plasma frequencies missed the measured ones by 13% in the median and were mostly too high, most of all in the magnets Fe and FeSn, at 1.7 and 2.6 times the measured."}, "notes": ["BoltzTraP2 interpolated the bands from 576 irreducible k-points. The sums over the Fermi surface are at 300 K, without spin–orbit coupling. The plasma frequency is Drude's, unscreened. All electrons are taken to have one mean free path λ, which isn't calculated. Correlations that make electrons heavier are left out."], "values": {"plasma_frequency_eV": 4.69, "rms_fermi_velocity_1e5_m_per_s": 6.49, "resistivity_times_mean_free_path_1e-16_ohm_m2": 15.8, "lowest_plasma_frequency_eV": 3.64, "highest_plasma_frequency_eV": 5.14, "resistivity_times_mean_free_path_along_best_axis_1e-16_ohm_m2": 13.3, "resistivity_times_mean_free_path_along_worst_axis_1e-16_ohm_m2": 25.2}, "structure": {"cell": {"a": 4.697, "c": 10.844}, "sites": [["Sr", "2g", 0, 0.5, 0.2623], ["Mg", "1a", 0, 0, 0], ["Mg", "1b", 0.5, 0.5, 0], ["Mg", "2g", 0, 0.5, 0.6206], ["Au", "1c", 0.5, 0.5, 0.5], ["Au", "2g", 0, 0.5, 0.8671], ["Zn", "1d", 0, 0, 0.5]], "relaxed_in": "r²SCAN", "starting_structure": "a calculated one from the Alexandria database"}, "ground_state": {"method": "r²SCAN", "program": "dft", "energy_above_hull_meV_per_atom": 67, "magnetic_order": "none"}, "notes_on_the_results": {"notes": ["The plasma frequency is 5.14 eV in the ab plane and 3.64 along c, with a root mean square of 4.69. On their own k-mesh, these sums have 0.48 states per eV and atom at the Fermi level.", "The resistivity times λ is 13.3 × 10⁻¹⁶ Ω m² in the ab plane and 25.2 along c, with a harmonic mean of 15.8."]}, "run_times": {"this_property": ["r²SCAN single point with band energies (10 atoms, 196 k-points, bands at 40 k-points): 31 s on 4 vCPUs (AMD EPYC).", "r²SCAN single point with band energies, 6 runs (10 atoms, 196 k-points): from 15 s (bands at 228 k-points) to 41 s (bands at 320 k-points) on 16 vCPUs (AMD EPYC), summing to 3.0 min.", "BoltzTraP2, band interpolation and Boltzmann transport, 4 runs (10 atoms, 9 bands): from 10 s (98 irreducible k-points) to 15 s (576 irreducible k-points) on 4 vCPUs (AMD EPYC), summing to 50 s.", "Together these used 53 vCPU-minutes."]}}